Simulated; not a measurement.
{"formula": "La2Ir2O7", "space_group": "Fd-3m", "property": "Mössbauer parameters", "of": {"nucleus": "193Ir"}, "method": {"name": "r²SCAN", "program": "dft", "known_error": "These runs use the DFT code's usual PAW data, as the ground state did."}, "notes": ["The hyperfine field rests on the calculated magnetic order, leaves out its orbital and dipolar parts, which can be as large, and isn't given as a value. It has hardly been tested at this nucleus, and may be several times off.", "Spin–orbit coupling is left out, which can move the gradients at and beside Ir. In our tests it moved some heavy elements' by next to nothing, and Bi's in Bi₂Se₃ by over half.", "The gradients are those of the magnetic state, whose order, uneven filling of the orbitals or slight distortion can give a site a gradient or an asymmetry that the structure's symmetry forbids.", "The gradient at Ir depends on how its open d shell is filled, which spin–orbit coupling, left out here, can change. In our tests on four salts of Fe with nearly degenerate d orbitals, the splittings were mostly 1.6 to 3 times too large.", "The remaining notes are on the crystal's structure and ground state.", "Without a U, r²SCAN can turn an insulating oxide or halide with moments into a metal.", "r²SCAN can give a metal moments that are too large, or that the real one lacks, and can choose the wrong order."], "caution": "The crystal's structure or ground state is in some doubt; see the notes after the results.", "structure": {"origin_choice": 2, "cell": {"a": 10.495}, "sites": [["La", "16c", 0, 0, 0], ["Ir", "16d", 0.5, 0.5, 0.5], ["O", "8a", 0.125, 0.125, 0.125], ["O", "48f", 0.4214, 0.125, 0.125]], "relaxed_in": "r²SCAN", "starting_structure": "a calculated one from the Alexandria database"}, "values": {"sites": {"Ir": {"isomer_shift_mm_per_s": -1.34, "quadrupole_splitting_mm_per_s": -1.87, "Vzz_1e21_V_per_m2": -12.1, "asymmetry": 0.11, "Vzz_axis": "along ⟨111⟩", "contact_hyperfine_field_T": null}}}, "ground_state": {"method": "r²SCAN", "program": "dft", "energy_above_hull_meV_per_atom": 22, "magnetic_order": "antiferromagnetic", "kind_of_order_is_decided_in_this_method": false}, "notes_on_the_results": {"notes": ["The parameters are for atoms at rest. Velocities are for the γ ray of 73 keV. The splitting has the sign of eQVzz, for the ground level's tabulated quadrupole moment Q of +751 mb (Stone, IAEA, INDC(NDS)-0833, 2021).", "At Ir the calculation gives a contact hyperfine field of size 22.0 T.", "By Löwdin's projections in the DFT code, Ir's d orbitals hold 7.04 electrons, and dxy + dx²−y² − (dxz + dyz)/2 − dz² is −0.32, with z along the axis of Vzz. These counts move charge from anions to cations, so they compare only between sites with like neighbours, and to about 0.03 electron. A positive imbalance makes Vzz more positive, but uneven p orbitals, which aren't counted, often outweigh it.", "The isomer shift is against Ir metal, from the density at the nucleus by a straight line that is fitted to the measured shifts of 7 sites. So few sites make the known error itself unsure, and five of them are complex ions, which we calculated in salts of our own choice.", "The remaining notes are on the crystal's structure and ground state.", "The magnetic order is undecided, since the lowest states are too close to rank with confidence."]}, "run_times": {"this_property": ["r²SCAN single point with electric field gradients (44 atoms, 245 k-points, spin-polarised): 2.2 min on 16 vCPUs (Intel Xeon).", "r²SCAN single point with electric field gradients on a coarser k-mesh as a check (44 atoms, 96 k-points, spin-polarised): 5.8 min on 4 vCPUs (Intel Xeon).", "r²SCAN single point (44 atoms, 216 k-points, spin-polarised): 91 s on 16 vCPUs (AMD EPYC).", "Together these used 84 vCPU-minutes."]}}